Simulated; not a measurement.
{"material": "amorphous SiO₂/largely crystalline HfO₂ with an oxide layer of 75% P and 25% In", "family": "dipole layers between amorphous silica and largely crystalline hafnia", "design": {"dopant": "P", "codopant": "In", "share": 25}, "added_cations_1e14_per_cm2": {"In": 1.81, "P": 5.44}, "method": "Learned potentials made this structure. NEP89 quenched the two films, and PET-MAD relaxed them, and then, with every mass set to 25 u, melted the middle of the stack at 5000 K, held it at 3200 K for 4.5 ps, cooled it to 1400 K in 9 ps and then to 100 K, and relaxed it. r²SCAN at 500 eV (PAW, Γ point, dipole correction) then relaxed it for up to 12 steps, towards 0.12 eV/Å. Atoms tagged 0 stayed where the potentials put them, and those tagged 2 moved as one body. The undoped stacks' and crystalline oxides' values were calculated beforehand in the DFT code, with the same PAW files. A threshold shift is the vacuum step of a blank, which is the same stack with a layer of HfO₂, less this stack's. In trials with P alone, no chain of bonds joined the silica to the hafnia in 3 of 16 cells. The shift of such a cell is that of two separate faces with the oxide between them, and not of a bonded gate stack.", "check_against_measurements": "This method missed its check: for six elements, differences between mean shifts were 0.32 V off, where 0.25 was allowed and predicting no change gives 0.44. That supports a large change's direction, and not its size. The other quantities are unchecked. No measured shift was compared for In. No measured shift was compared for P.", "limits": "There is no silicon channel, gate metal or fixed charge, and the layer was put at the interface by hand. The potentials have no explicit long-range electrostatics. PET-MAD's energies favour large dipoles more than r²SCAN's do, so it probably exaggerates differences between layers. The slab's free faces can set its gap. The melt's height is fixed by an assumed volume for each oxide, which the added thickness mostly repeats.", "note": "This is one small glass. Its step scatters from glass to glass by 0.6 to 1.2 V, depending on the layer, so only the mean of many is a prediction. A state's shares are as the DFT code divides it among the atoms, and another division would give other shares.", "zero_of_the_shifts": "The blank only adds HfO₂ to HfO₂, which should shift nothing, yet its vacuum step lies 0.26 ± 0.05 V from that of the stack with no layer, for an unknown cause. So the zero of these shifts is unsure by about that much, and those from the blank were mostly more negative than the measured ones.", "threshold_shift_of_all_cells_V": {"mean": -0.354, "standard_error": 0.098, "cells": 124, "mean_from_the_stack_with_no_layer": -0.081}, "r2SCAN": {"vacuum_step_hafnia_less_silica_eV": 0.5, "slab_gap_eV": 3.254, "highest_filled_state_shares": {"Si": 0.0, "O": 0.95, "Hf": 0.05, "P": 0.0, "In": 0.0}, "lowest_empty_state_shares": {"Si": 0.03, "O": 0.56, "Hf": 0.06, "P": 0.04, "In": 0.31}, "threshold_shift_V": -2.008, "largest_force_left_eV_per_angstrom": 0.545, "dopants": {"In": {"effective_coordination_number": 4.36, "oxygen_bond_angstrom": 2.086, "share_of_its_oxygens_on_Si": 0.11, "share_of_its_oxygens_on_Hf": 0.44}, "P": {"effective_coordination_number": 3.91, "oxygen_bond_angstrom": 1.537, "share_of_its_oxygens_on_Si": 0.17, "share_of_its_oxygens_on_Hf": 0.57}}, "Si_O_Si_bridges": 45, "oxygens_on_one_Si": 6, "O_O_bonds": 0}, "structure_from_the_learned_potentials": {"cell_angstrom": [10.5, 10.5, 30.0], "elements": "Si O O O O O O Si O Si O O Si O Si Si O O O O O O O Si O Si Si Si O Si O O Si O Si O O O Si Si O O O O O O Si Si O O O O O O Si Si O O O O O Si Si O O O O Si O Si O Si O Hf Hf O Hf Hf Hf O O Hf Hf O O Hf Hf O Hf O O O O O O O Hf O Hf Hf O O O Hf O O O O O O Hf O O Hf O O O Hf O O O Hf O O O Hf O Hf O O O O O O O Hf Hf O Hf Hf O O O O O O O O O O O O O O O P In O O P P O O O O P P O In P", "tags": "00010101010100010110011010101001110000010110100111100011001011001011111012222121222122121121212221111221221122111111122222211221112121211221211111111111111111111111111111", "positions_angstrom": [[4.192, 7.309, 6.211], [10.113, 2.678, 6.887], [5.676, 0.878, 5.089], [1.859, 3.319, 12.83], [7.445, 2.252, 6.595], [0.64, 8.075, 14.566], [2.158, 2.069, 6.366], [5.457, 8.502, 11.608], [2.629, 6.923, 5.984], [0.291, 3.661, 13.149], [1.363, 6.406, 8.312], [2.105, 7.188, 10.656], [7.486, 5.762, 8.546], [6.693, 7.176, 8.433], [5.198, 10.013, 5.908], [8.354, 0.33, 9.717], [8.448, 8.192, 6.345], [7.335, 5.29, 10.085], [6.536, 7.29, 11.806], [10.499, 6.681, 5.944], [5.989, 3.708, 5.222], [3.42, 5.302, 12.128], [10.078, 6.365, 10.381], [3.377, 1.341, 7.162], [0.21, 10.314, 12.982], [1.363, 6.176, 6.684], [0.025, 0.946, 11.779], [5.959, 2.256, 5.972], [5.79, 9.866, 12.413], [1.162, 3.162, 7.048], [6.44, 9.789, 6.93], [8.365, 5.69, 12.411], [1.105, 6.155, 9.875], [9.457, 0.153, 10.856], [8.837, 1.728, 7.192], [5.156, 6.067, 5.852], [8.263, 9.516, 8.748], [6.666, 4.734, 7.592], [5.213, 7.354, 9.05], [9.794, 6.322, 11.992], [4.788, 8.552, 5.305], [3.254, 2.919, 10.643], [4.555, 6.261, 10.058], [4.737, 2.256, 7.072], [7.023, 0.685, 10.595], [1.644, 3.34, 8.603], [6.424, 5.077, 5.998], [6.579, 0.746, 12.126], [8.609, 9.05, 14.328], [10.336, 3.696, 14.662], [0.24, 5.234, 12.696], [8.926, 6.031, 7.862], [8.643, 1.626, 8.8], [3.774, 10.405, 6.578], [2.548, 4.057, 11.572], [7.007, 5.763, 11.598], [4.245, 7.67, 7.809], [7.83, 5.786, 5.497], [5.317, 8.704, 10.007], [1.404, 4.589, 6.361], [9.917, 7.86, 12.405], [10.035, 8.932, 13.613], [8.938, 6.659, 6.352], [8.978, 0.225, 6.58], [10.023, 2.4, 12.38], [2.813, 1.052, 8.659], [1.513, 4.732, 10.521], [2.18, 2.156, 9.661], [1.191, 1.351, 10.69], [3.497, 6.672, 11.281], [4.074, 7.885, 12.184], [8.029, 9.513, 7.138], [4.247, 6.5, 17.066], [9.588, 1.517, 24.484], [4.341, 9.35, 23.383], [0.842, 7.911, 24.907], [6.09, 1.515, 24.484], [0.474, 2.623, 16.172], [9.588, 6.766, 24.483], [10.468, 6.799, 16.652], [2.59, 8.234, 23.09], [7.838, 9.353, 23.386], [2.59, 6.763, 24.48], [5.516, 0.982, 19.486], [0.836, 5.47, 24.85], [0.84, 4.1, 23.381], [10.308, 5.956, 18.524], [7.834, 5.473, 24.856], [2.506, 0.045, 20.691], [7.631, 4.405, 21.157], [7.841, 2.665, 24.91], [2.398, 3.181, 15.88], [6.09, 2.986, 23.095], [4.148, 6.836, 20.963], [7.841, 7.914, 24.911], [4.339, 7.911, 24.909], [7.838, 4.103, 23.384], [1.122, 4.204, 21.12], [2.929, 4.747, 17.065], [5.939, 6.068, 20.893], [9.151, 4.407, 19.17], [2.59, 2.983, 23.089], [4.338, 2.662, 24.909], [3.827, 9.153, 17.094], [7.835, 0.224, 24.859], [9.578, 0.264, 22.899], [3.056, 1.895, 19.794], [1.879, 8.46, 16.608], [0.842, 2.662, 24.908], [2.585, 0.259, 22.898], [2.677, 5.59, 20.762], [0.805, 9.575, 21.288], [9.083, 7.579, 18.864], [0.866, 10.332, 17.441], [0.888, 4.333, 17.648], [0.876, 1.51, 20.83], [4.273, 9.644, 21.183], [0.84, 9.35, 23.382], [9.588, 8.238, 23.095], [6.085, 0.263, 22.899], [0.836, 0.221, 24.851], [4.34, 4.101, 23.382], [2.586, 5.509, 22.897], [6.732, 7.75, 20.557], [0.752, 0.751, 15.725], [6.09, 6.763, 24.483], [6.084, 5.512, 22.897], [1.364, 2.966, 19.575], [7.883, 9.994, 21.173], [3.326, 0.465, 16.637], [4.34, 0.22, 24.854], [8.77, 2.239, 20.353], [6.091, 8.236, 23.095], [2.376, 9.818, 18.76], [9.577, 5.513, 22.898], [4.849, 2.858, 19.385], [6.124, 9.672, 20.242], [9.589, 2.987, 23.095], [2.59, 1.514, 24.482], [9.673, 0.434, 20.911], [4.339, 5.469, 24.853], [9.406, 9.223, 16.919], [6.872, 3.306, 19.098], [1.319, 6.516, 19.537], [5.837, 5.782, 18.838], [7.455, 9.506, 18.398], [6.195, 1.306, 15.283], [7.7, 0.95, 13.322], [5.118, 8.269, 18.485], [2.964, 4.392, 19.07], [2.098, 6.168, 15.595], [4.501, 4.167, 21.084], [6.012, 4.639, 12.311], [5.312, 9.175, 15.858], [9.9, 9.955, 19.078], [8.101, 3.555, 19.95], [7.31, 8.857, 15.882], [6.782, 7.061, 16.918], [4.523, 3.387, 17.384], [8.884, 9.001, 18.369], [5.564, 6.884, 17.827], [4.656, 3.478, 14.133], [8.67, 1.829, 15.56], [5.694, 2.143, 12.29], [7.178, 3.256, 14.017], [1.138, 7.314, 15.818], [7.5, 1.784, 14.67], [0.527, 1.731, 18.09], [4.247, 2.058, 15.795], [5.821, 3.405, 13.206]]}, "structure_after_r2SCAN": {"cell_angstrom": [10.5, 10.5, 30.0], "elements": "Si O O O O O O Si O Si O O Si O Si Si O O O O O O O Si O Si Si Si O Si O O Si O Si O O O Si Si O O O O O O Si Si O O O O O O Si Si O O O O O Si Si O O O O Si O Si O Si O Hf Hf O Hf Hf Hf O O Hf Hf O O Hf Hf O Hf O O O O O O O Hf O Hf Hf O O O Hf O O O O O O Hf O O Hf O O O Hf O O O Hf O O O Hf O Hf O O O O O O O Hf Hf O Hf Hf O O O O O O O O O O O O O O O P In O O P P O O O O P P O In P", "tags": "00010101010100010110011010101001110000010110100111100011001011001011111012222121222122121121212221111221221122111111122222211221112121211221211111111111111111111111111111", "positions_angstrom": [[4.192, 7.309, 6.211], [10.113, 2.678, 6.887], [5.676, 0.878, 5.089], [1.991, 3.27, 12.864], [7.445, 2.252, 6.595], [1.405, 8.456, 14.635], [2.158, 2.069, 6.366], [5.472, 8.545, 11.574], [2.629, 6.923, 5.984], [0.443, 3.606, 13.302], [1.363, 6.406, 8.312], [2.29, 7.161, 10.626], [7.486, 5.762, 8.546], [6.693, 7.176, 8.433], [5.198, 10.013, 5.908], [8.385, 0.328, 9.728], [8.448, 8.192, 6.345], [7.531, 5.352, 10.093], [6.686, 7.449, 11.668], [10.499, 6.681, 5.944], [5.989, 3.708, 5.222], [3.547, 5.221, 12.125], [10.241, 6.475, 10.491], [3.377, 1.341, 7.162], [0.521, 10.361, 12.926], [1.363, 6.176, 6.684], [0.103, 0.974, 11.812], [5.959, 2.256, 5.972], [5.644, 9.966, 12.324], [1.162, 3.162, 7.048], [6.44, 9.789, 6.93], [8.521, 5.971, 12.474], [1.216, 6.172, 9.901], [9.477, 0.216, 10.899], [8.837, 1.728, 7.192], [5.156, 6.067, 5.852], [8.263, 9.516, 8.748], [6.666, 4.734, 7.592], [5.213, 7.354, 9.05], [10.035, 6.374, 12.118], [4.788, 8.552, 5.305], [3.307, 2.895, 10.612], [4.674, 6.199, 10.048], [4.737, 2.256, 7.072], [6.999, 0.636, 10.511], [1.644, 3.34, 8.603], [6.424, 5.077, 5.998], [6.534, 0.776, 12.028], [9.228, 9.066, 14.566], [10.654, 3.8, 14.856], [0.32, 5.128, 12.73], [8.926, 6.031, 7.862], [8.643, 1.626, 8.8], [3.774, 10.405, 6.578], [2.624, 4.014, 11.583], [7.225, 5.933, 11.575], [4.245, 7.67, 7.809], [7.83, 5.786, 5.497], [5.223, 8.714, 9.979], [1.404, 4.589, 6.361], [10.452, 7.807, 12.661], [10.579, 9.0, 13.75], [8.938, 6.659, 6.352], [8.978, 0.225, 6.58], [10.133, 2.378, 12.54], [2.813, 1.052, 8.659], [1.598, 4.732, 10.539], [2.198, 2.171, 9.653], [1.182, 1.422, 10.664], [3.64, 6.593, 11.296], [4.217, 7.769, 12.235], [8.029, 9.513, 7.138], [5.06, 7.146, 17.288], [10.573, 2.123, 24.594], [5.326, 9.956, 23.493], [1.827, 8.517, 25.018], [7.074, 2.121, 24.595], [1.357, 3.367, 16.359], [10.573, 7.372, 24.593], [11.318, 7.27, 16.788], [3.575, 8.84, 23.201], [8.823, 9.959, 23.496], [3.575, 7.369, 24.59], [6.485, 1.531, 19.48], [1.821, 6.077, 24.96], [1.824, 4.706, 23.492], [11.302, 6.603, 18.726], [8.819, 6.079, 24.967], [3.474, 0.614, 20.816], [8.597, 5.01, 21.269], [8.826, 3.271, 25.02], [3.196, 3.872, 15.95], [7.075, 3.592, 23.205], [5.148, 7.448, 21.137], [8.826, 8.521, 25.021], [5.324, 8.518, 25.019], [8.823, 4.709, 23.495], [2.096, 4.839, 21.217], [3.846, 5.353, 17.224], [6.93, 6.675, 21.034], [10.05, 5.09, 19.25], [3.575, 3.589, 23.2], [5.322, 3.268, 25.019], [4.596, 9.561, 17.334], [8.82, 0.83, 24.969], [10.562, 0.87, 23.01], [4.056, 2.455, 19.942], [2.702, 8.968, 16.655], [1.827, 3.268, 25.018], [3.57, 0.865, 23.008], [3.718, 6.166, 20.887], [1.75, 10.166, 21.384], [10.187, 8.303, 18.984], [1.892, 11.028, 17.436], [1.847, 4.981, 17.829], [1.868, 2.088, 20.961], [5.277, 10.245, 21.288], [1.825, 9.956, 23.492], [10.573, 8.844, 23.205], [7.07, 0.869, 23.009], [1.821, 0.827, 24.962], [5.324, 4.707, 23.492], [3.571, 6.115, 23.008], [7.744, 8.327, 20.58], [1.526, 1.525, 15.806], [7.075, 7.37, 24.594], [7.068, 6.118, 23.007], [2.365, 3.536, 19.738], [8.842, 10.612, 21.22], [3.91, 0.862, 16.716], [5.325, 0.827, 24.964], [9.814, 2.908, 20.44], [7.076, 8.842, 23.206], [3.343, 10.337, 18.92], [10.562, 6.119, 23.008], [5.81, 3.419, 19.443], [7.074, 10.259, 20.321], [10.574, 3.594, 23.205], [3.575, 2.12, 24.592], [10.637, 1.042, 21.023], [5.324, 6.076, 24.963], [10.649, 9.828, 16.982], [7.835, 3.885, 19.22], [2.422, 7.113, 19.582], [6.649, 6.306, 18.992], [8.507, 10.066, 18.248], [6.434, 1.532, 15.114], [7.741, 0.809, 13.129], [6.056, 8.84, 18.668], [3.971, 4.926, 19.193], [2.954, 6.681, 15.7], [5.472, 4.778, 21.194], [6.282, 4.75, 12.226], [6.047, 9.648, 16.09], [10.834, 10.726, 19.116], [9.069, 4.185, 20.052], [8.042, 9.468, 16.168], [7.615, 7.558, 17.063], [5.361, 3.86, 17.43], [9.985, 9.673, 18.366], [6.441, 7.442, 18.01], [5.119, 3.718, 14.147], [8.963, 1.504, 15.236], [5.822, 2.267, 12.203], [7.602, 3.22, 13.712], [1.96, 7.802, 15.926], [7.764, 1.726, 14.43], [1.546, 2.402, 18.185], [4.803, 2.497, 15.93], [6.158, 3.508, 13.113]]}, "run_times": ["melt and quench of 2 cells with the learned potential PET-MAD, 64 runs (170 atoms): 2,141 to 4,055 s each on 4 vCPUs (AMD EPYC, Intel Xeon).", "r²SCAN relaxation, 128 runs (170 atoms): 120 to 1,456 s each on 16 vCPUs (AMD EPYC, Intel Xeon).", "HSE06 single point, 4 runs (170 atoms): 403 to 1,291 s each on 16 vCPUs (AMD EPYC, Intel Xeon)."]}